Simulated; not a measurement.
{"material": "amorphous Al₀.₉Zr₀.₁O₁.₃₃N₀.₁₅ on GaN", "family": "amorphous insulators on GaN and silicon carbide", "design": {"channel": "GaN", "host": "Al", "guest": "Zr", "share": 0.1, "nitrogen": 0.1}, "what": "one cell of amorphous Al₀.₉Zr₀.₁O₁.₃₃N₀.₁₅", "formula": "Al45Zr5N7O67", "method": "Quenched from the melt with the learned potential PET-MAD, which also gave the vibrations, and relaxed with its cell in r²SCAN (our DFT code). The gap with vibrations is from one snapshot, so its difference from the gap at rest is noisy. A gap is at Γ. It passes over one filled level for every 20 anions, and up to as many empty ones that are spread over fewer than ten atoms. Our DFT code is version 0.2.0, and VASP is version 6.6.1, in our patched build r10. PET-MAD gives forces in two ways, as the gradient of its energy and by a quicker direct prediction, which needn't agree with it. This cell was quenched with the gradient, and the glasses in the method's own check against measurements with the direct forces. The optical permittivity is from r²SCAN in VASP.", "check_against_measurements": {"summary": "Barriers for holes were compared with 18 photoemission values from three groups, mostly of simple oxides on GaN. A change of insulator within one group's values was 0.63 eV off, against 1.03 eV for predicting no change, but among the metal oxides alone it was hardly better than predicting no change. Barriers for electrons failed the same check (1.6 eV off, no better than no change), and oxynitrides, the interface's own dipole and the other properties are unchecked.", "properties": {"barrier for holes": {"bar": "missed, with an error in a change of 0.63 eV, where 0.5 was allowed and predicting no change gives 1.03", "least_change_taken_as_resolved": "0.65 eV"}}, "failed": {"barrier for electrons": "an error in a change of 1.63 eV, against a bar of 0.50 and 1.60 for predicting no change"}}, "known_limit": "Against 12 measured cases on GaN and SiC, ten of this method's conduction edges were within about 0.8 eV, as often high as low. MgO's was about 3 eV too low, and that of an oxide of Al and Ti 1.5 eV too high. So a change in the barrier for electrons between insulators was no better than predicting none.", "caveats": ["By our own rule, a cell is partly crystallised if its cations' strongest Bragg peak is over half a perfect crystal's. Glassy ones have 0.15 to 0.4 of it, and some lie between.", "The hybrid's gaps of these glasses can miss those of real films by about 2 eV either way. Silica's is 9.9 eV against a measured 8.9 (Afanas'ev and Stesmans, 2000), and MgO's barriers on GaN are 2.3 eV for holes and 0.1 for electrons, against a measured 1.2 and 2.8 (Supardan and colleagues, 2019)."], "quench_ps": 13.8, "partly_crystallised": false, "density_g_cm3": 3.45, "optical_permittivity_zz": 3.2, "gap_ev": {"r2scan": 4.241, "hse06": 5.245, "dielectric_dependent_pbe0": 6.574, "dielectric_dependent_pbe0_with_vibrations": 6.498}, "cations": {"Al": {"anions_around": 4.489, "median_bond_angstrom": 1.818}, "Zr": {"anions_around": 7.0, "median_bond_angstrom": 2.18}}, "largest_force_left_ev_angstrom": 0.05, "structure_from_learned_potential": {"lattice_angstrom": [[11.101, 0.0, 0.0], [0.0, 11.101, 0.0], [0.0, 0.0, 11.101]], "sites_fractional": [["Zr", 0.6565, 0.4282, 0.6278], ["O", 0.4763, 0.6948, 0.4488], ["N", 0.8609, 0.2036, 0.9241], ["O", 0.6028, 0.6621, 0.2378], ["O", 0.061, 0.1158, 0.0514], ["O", 0.4271, 0.8299, 0.2466], ["O", 0.7931, 0.4921, 0.2466], ["Al", 0.0104, 0.3867, 0.5256], ["O", 0.6887, 0.4234, 0.0224], ["O", 0.6771, 0.0861, 0.8256], ["O", 0.8563, 0.7391, 0.7281], ["N", 0.6578, 0.2737, 0.2665], ["O", 0.2835, 0.2266, 0.0307], ["O", 0.5691, 0.3079, 0.829], ["Al", 0.4231, 0.515, 0.7877], ["O", 0.3499, 0.8029, 0.8963], ["Al", 0.4613, 0.5845, 0.19], ["Al", 0.8445, 0.5073, 0.4021], ["Zr", 0.3377, 0.8531, 0.0745], ["Al", 0.4788, 0.9482, 0.3538], ["O", 0.3196, 0.6182, 0.2602], ["Al", 0.635, 0.7001, 0.4164], ["Al", 0.8696, 0.9276, 0.1866], ["Al", 0.9827, 0.3255, 0.9079], ["Al", 0.908, 0.1652, 0.0805], ["Zr", 0.1735, 0.2102, 0.6642], ["Al", 0.2612, 0.9014, 0.7991], ["O", 0.3992, 0.4282, 0.9233], ["O", 0.7568, 0.9228, 0.9401], ["Al", 0.7568, 0.3668, 0.165], ["Al", 0.0078, 0.5489, 0.0174], ["Al", 0.0456, 0.3838, 0.2297], ["O", 0.0883, 0.228, 0.8368], ["O", 0.1425, 0.8008, 0.7513], ["Al", 0.154, 0.6564, 0.81], ["Zr", 0.6717, 0.7189, 0.7227], ["Al", 0.2495, 0.1864, 0.3622], ["O", 0.9864, 0.4155, 0.3719], ["O", 0.6292, 0.8757, 0.6067], ["O", 0.4852, 0.4699, 0.373], ["Al", 0.768, 0.6467, 0.2128], ["O", 0.2741, 0.5617, 0.7644], ["Al", 0.0718, 0.8362, 0.9839], ["N", 0.284, 0.149, 0.5217], ["Al", 0.118, 0.919, 0.354], ["O", 0.8836, 0.0497, 0.7005], ["Al", 0.3331, 0.7425, 0.3834], ["N", 0.8062, 0.6725, 0.3761], ["O", 0.7176, 0.5224, 0.7736], ["O", 0.5615, 0.8636, 0.8117], ["Al", 0.1915, 0.1367, 0.1415], ["Al", 0.2579, 0.3418, 0.9238], ["O", 0.942, 0.848, 0.068], ["Al", 0.2022, 0.5368, 0.6204], ["Al", 0.9421, 0.6389, 0.6387], ["O", 0.7533, 0.3919, 0.4706], ["O", 0.1122, 0.9509, 0.5107], ["O", 0.6323, 0.8586, 0.3725], ["O", 0.4798, 0.4293, 0.1468], ["Al", 0.801, 0.7849, 0.0072], ["O", 0.467, 0.4731, 0.6371], ["O", 0.0741, 0.5386, 0.1709], ["Al", 0.4315, 0.5484, 0.496], ["Al", 0.2637, 0.9827, 0.5612], ["O", 0.5435, 0.0476, 0.4586], ["O", 0.0676, 0.6754, 0.9388], ["O", 0.163, 0.2742, 0.2482], ["O", 0.6896, 0.6935, 0.9277], ["Al", 0.4995, 0.3425, 0.2814], ["Al", 0.8997, 0.7959, 0.4278], ["O", 0.6592, 0.6165, 0.5657], ["O", 0.8515, 0.6271, 0.0615], ["O", 0.0697, 0.577, 0.7039], ["O", 0.1714, 0.0579, 0.2911], ["O", 0.4019, 0.2254, 0.3345], ["Al", 0.761, 0.5392, 0.9307], ["O", 0.2814, 0.6069, 0.5075], ["O", 0.9924, 0.2389, 0.5791], ["Al", 0.5089, 0.9468, 0.6818], ["O", 0.5635, 0.0065, 0.225], ["Al", 0.688, 0.2547, 0.4255], ["O", 0.9655, 0.8857, 0.3082], ["O", 0.3572, 0.905, 0.6693], ["Al", 0.8369, 0.0349, 0.8564], ["O", 0.4405, 0.6709, 0.0558], ["O", 0.1755, 0.7768, 0.1061], ["O", 0.9081, 0.4673, 0.9155], ["Al", 0.5057, 0.7422, 0.9248], ["O", 0.1165, 0.4151, 0.9651], ["Al", 0.7154, 0.2385, 0.8432], ["O", 0.7618, 0.1286, 0.4888], ["O", 0.3137, 0.2676, 0.7809], ["Al", 0.6944, 0.9693, 0.4894], ["N", 0.8077, 0.0741, 0.1659], ["O", 0.7492, 0.8131, 0.1632], ["Al", 0.5328, 0.3615, 0.0062], ["O", 0.7688, 0.2845, 0.6965], ["O", 0.5643, 0.2845, 0.524], ["N", 0.5575, 0.2017, 0.0543], ["O", 0.5385, 0.8749, 0.036], ["O", 0.1747, 0.7695, 0.3382], ["O", 0.9207, 0.3192, 0.1412], ["O", 0.001, 0.7475, 0.541], ["O", 0.9121, 0.5089, 0.5578], ["Al", 0.4148, 0.1297, 0.0391], ["Al", 0.8502, 0.1745, 0.6126], ["O", 0.1912, 0.9449, 0.9482], ["Al", 0.6493, 0.1305, 0.1765], ["Al", 0.6007, 0.9783, 0.9203], ["O", 0.3403, 0.9075, 0.4348], ["Al", 0.4587, 0.1911, 0.7946], ["O", 0.5113, 0.6417, 0.8002], ["N", 0.1656, 0.0336, 0.724], ["Al", 0.1737, 0.6617, 0.2174], ["O", 0.4854, 0.1071, 0.6662], ["O", 0.1609, 0.3921, 0.5767], ["Zr", 0.0014, 0.9076, 0.6577], ["Al", 0.0976, 0.0684, 0.885], ["Al", 0.5897, 0.8426, 0.1944], ["O", 0.3244, 0.0321, 0.1253], ["O", 0.4431, 0.0625, 0.8947], ["Al", 0.4557, 0.1695, 0.5135], ["O", 0.9833, 0.9521, 0.8672], ["O", 0.8437, 0.9112, 0.5167]]}, "structure_after_r2scan": {"lattice_angstrom": [[10.979, 0.124, -0.08], [0.124, 10.928, 0.227], [-0.08, 0.227, 11.4]], "sites_fractional": [["Zr", 0.6566, 0.425, 0.6294], ["O", 0.4766, 0.6929, 0.4458], ["N", 0.8643, 0.2095, 0.9193], ["O", 0.6021, 0.6652, 0.2395], ["O", 0.0623, 0.1179, 0.0477], ["O", 0.4249, 0.8323, 0.2458], ["O", 0.7916, 0.4901, 0.2535], ["Al", 0.0168, 0.3827, 0.5236], ["O", 0.6818, 0.4304, 0.0322], ["O", 0.6767, 0.0928, 0.8265], ["O", 0.8589, 0.7374, 0.7244], ["N", 0.6537, 0.2733, 0.2701], ["O", 0.2826, 0.232, 0.0278], ["O", 0.5756, 0.3166, 0.7954], ["Al", 0.4299, 0.5092, 0.7856], ["O", 0.3536, 0.803, 0.8946], ["Al", 0.4608, 0.5904, 0.1963], ["Al", 0.8446, 0.5039, 0.4045], ["Zr", 0.3374, 0.8529, 0.0669], ["Al", 0.4805, 0.9489, 0.3527], ["O", 0.3192, 0.6198, 0.2641], ["Al", 0.6374, 0.6991, 0.4212], ["Al", 0.8682, 0.9289, 0.1863], ["Al", 0.987, 0.3318, 0.8998], ["Al", 0.9083, 0.1704, 0.0752], ["Zr", 0.1809, 0.2082, 0.6647], ["Al", 0.2574, 0.895, 0.7944], ["O", 0.4074, 0.4259, 0.9241], ["O", 0.7578, 0.9221, 0.9401], ["Al", 0.7558, 0.3683, 0.1721], ["Al", 0.0058, 0.5507, 0.0208], ["Al", 0.0419, 0.3833, 0.2321], ["O", 0.0928, 0.2327, 0.8325], ["O", 0.1417, 0.792, 0.7489], ["Al", 0.148, 0.6451, 0.8152], ["Zr", 0.673, 0.716, 0.7247], ["Al", 0.2461, 0.1831, 0.3589], ["O", 0.9894, 0.4116, 0.3731], ["O", 0.628, 0.8755, 0.6102], ["O", 0.484, 0.4694, 0.3777], ["Al", 0.7686, 0.6479, 0.2176], ["O", 0.2756, 0.5565, 0.7657], ["Al", 0.0693, 0.839, 0.9858], ["N", 0.2794, 0.1464, 0.5177], ["Al", 0.1141, 0.9206, 0.3546], ["O", 0.879, 0.0419, 0.7018], ["Al", 0.3323, 0.7455, 0.3781], ["N", 0.8078, 0.6711, 0.3768], ["O", 0.7212, 0.52, 0.7757], ["O", 0.5634, 0.8645, 0.8127], ["Al", 0.1929, 0.1397, 0.1379], ["Al", 0.2608, 0.3458, 0.9164], ["O", 0.9436, 0.8488, 0.0753], ["Al", 0.2012, 0.5394, 0.6241], ["Al", 0.9386, 0.6305, 0.6391], ["O", 0.7501, 0.3917, 0.4721], ["O", 0.1101, 0.9458, 0.5087], ["O", 0.6333, 0.8596, 0.3785], ["O", 0.4697, 0.4342, 0.1573], ["Al", 0.8022, 0.7836, 0.0141], ["O", 0.4679, 0.4786, 0.6359], ["O", 0.0763, 0.5368, 0.17], ["Al", 0.4268, 0.5472, 0.4944], ["Al", 0.2628, 0.977, 0.5545], ["O", 0.5417, 0.0484, 0.4566], ["O", 0.064, 0.6787, 0.9393], ["O", 0.1639, 0.2746, 0.2421], ["O", 0.6922, 0.6933, 0.9292], ["Al", 0.4942, 0.3441, 0.2891], ["Al", 0.9007, 0.7933, 0.43], ["O", 0.6654, 0.6191, 0.5698], ["O", 0.8533, 0.6272, 0.071], ["O", 0.0658, 0.566, 0.7114], ["O", 0.1725, 0.0561, 0.2874], ["O", 0.399, 0.2251, 0.3387], ["Al", 0.756, 0.5368, 0.932], ["O", 0.277, 0.6095, 0.5088], ["O", 0.9991, 0.232, 0.5771], ["Al", 0.5052, 0.9435, 0.6818], ["O", 0.5621, 0.008, 0.2241], ["Al", 0.6843, 0.2561, 0.4277], ["O", 0.9596, 0.8898, 0.3126], ["O", 0.3544, 0.898, 0.6666], ["Al", 0.8379, 0.0345, 0.8564], ["O", 0.4425, 0.6723, 0.0585], ["O", 0.1771, 0.7747, 0.1041], ["O", 0.9055, 0.471, 0.9232], ["Al", 0.5084, 0.7392, 0.9252], ["O", 0.1196, 0.4235, 0.9542], ["Al", 0.7205, 0.2453, 0.8337], ["O", 0.7626, 0.1274, 0.4921], ["O", 0.3187, 0.2725, 0.7797], ["Al", 0.6932, 0.9682, 0.4924], ["N", 0.8071, 0.0798, 0.1602], ["O", 0.7474, 0.8155, 0.164], ["Al", 0.5261, 0.3714, 0.0274], ["O", 0.7808, 0.2846, 0.6916], ["O", 0.5615, 0.2834, 0.5248], ["N", 0.5561, 0.2082, 0.0535], ["O", 0.5393, 0.8771, 0.0347], ["O", 0.1704, 0.7702, 0.3338], ["O", 0.9185, 0.3206, 0.1444], ["O", 0.003, 0.7387, 0.5427], ["O", 0.9154, 0.5033, 0.5556], ["Al", 0.4155, 0.1322, 0.034], ["Al", 0.8549, 0.1714, 0.6106], ["O", 0.1937, 0.9426, 0.9437], ["Al", 0.6475, 0.1339, 0.1767], ["Al", 0.6009, 0.9788, 0.9169], ["O", 0.34, 0.9068, 0.4314], ["Al", 0.4678, 0.1949, 0.7873], ["O", 0.5139, 0.6383, 0.8054], ["N", 0.1609, 0.0308, 0.7231], ["Al", 0.1714, 0.6622, 0.2186], ["O", 0.4798, 0.1049, 0.6648], ["O", 0.1651, 0.3936, 0.579], ["Zr", 0.9996, 0.8999, 0.6549], ["Al", 0.0975, 0.0701, 0.8825], ["Al", 0.5858, 0.8438, 0.1924], ["O", 0.3243, 0.032, 0.1185], ["O", 0.4489, 0.0695, 0.8948], ["Al", 0.4522, 0.1693, 0.5117], ["O", 0.9842, 0.9515, 0.874], ["O", 0.8443, 0.9061, 0.5193]]}, "run_times": ["r²SCAN and HSE06 on the channel's crystal in our DFT code (4 atoms): 11 s on 16 vCPUs (Intel Xeon).", "melt and quench of the insulator on the channel with PET-MAD, 10 runs (303 atoms): 1,510 to 3,004 s each on 16 vCPUs (AMD EPYC).", "r²SCAN relaxation of the stack in our DFT code, 10 runs (393 atoms): 268 to 513 s each on 16 vCPUs (AMD EPYC, Intel Xeon).", "melt, quench and vibrations of the glass with PET-MAD, on its energy's gradient, 6 runs (124 atoms): 4,601 to 4,819 s each on 4 vCPUs (AMD EPYC).", "r²SCAN relaxation of the glass in our DFT code, 6 runs (124 atoms): 85 to 219 s each on 16 vCPUs (AMD EPYC, Intel Xeon).", "levels of the glass in our DFT code, once with HSE06 and twice with dielectric-dependent PBE0, 6 runs (124 atoms): 155 to 206 s each on 16 vCPUs (AMD EPYC)."]}